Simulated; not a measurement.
{"formula": "K2ThI4Br2", "space_group": "C2/m", "property": "spin–orbit splittings at the band edges", "method": {"name": "r²SCAN with spin–orbit coupling", "program": "dft", "known_error": "In our tests on 11 semiconductors with no atom heavier than tellurium, r²SCAN's split-off energies were typically 5% under the measured ones (in Carrier and Wei, arXiv:cond-mat/0403409), while its gaps are usually too narrow, and its spin splittings have had only one test against measurement (Sakano et al., arXiv:1205.3005)."}, "notes": ["The bands, and so the gap, were made self-consistent with spin–orbit coupling, with no atom moved.", "The crystal has an inversion, which with time reversal keeps every level twofold, so no band's spins are split.", "Coordinates of k are in the reciprocal axes of the conventional cell.", "The remaining notes are on the crystal's structure and ground state.", "The gap of a halide in r²SCAN+rVV10 is typically 25 to 35% too narrow, by our tests.", "With spin–orbit coupling a gap in r²SCAN+rVV10 is usually too narrow, so it needn't be nearer the real one than the gap without."], "values": {"r²SCAN_gap_without_the_coupling_eV": 3.58, "r²SCAN_gap_with_the_coupling_eV": 3.43, "valence_top_at": "near k = (0.42, 0, 0)", "conduction_bottom_at": "near k = (0.17, 0, 0.13)", "valence_spin_splitting_meV": 0, "valence_spin_splitting_coefficient_α_eV_Å": 0, "conduction_spin_splitting_meV": 0, "conduction_spin_splitting_coefficient_α_eV_Å": 0}, "structure": {"cell": {"a": 13.592, "b": 8.331, "c": 8.24, "beta": 126.44}, "sites": [["K", "4i", 0.2444, 0, 0.7488], ["Th", "2a", 0, 0, 0], ["I", "8j", 0.0516, 0.2581, 0.3076], ["Br", "4i", 0.2484, 0, 0.1509]], "relaxed_in": "r²SCAN+rVV10", "starting_structure": "a calculated one, made by putting other elements into a structure from the Materials Project or the Crystallography Open Database and relaxing it with the learned potential PET-OMat"}, "ground_state": {"method": "r²SCAN+rVV10", "program": "dft", "energy_above_hull_meV_per_atom": 28, "magnetic_order": "none"}, "notes_on_the_results": {"notes": ["Without the coupling, neither edge is a threefold level that lies clear of the other bands, so no split-off energy is given."]}, "run_times": {"this_property": ["r²SCAN single point, 2 runs (9 atoms): 8 s (3×3×3 k-mesh) and 19 s (5×5×5 k-mesh) on 4 vCPUs (Intel Xeon).", "r²SCAN single point with band energies (9 atoms, 3×3×3 k-mesh, bands at 73 k-points): 14 s on 16 vCPUs (Intel Xeon).", "r²SCAN single point with band energies, 2 runs (9 atoms, 3×3×3 k-mesh): 15 s (bands at 26 k-points) and 18 s (bands at 30 k-points) on 4 vCPUs (Intel Xeon).", "r²SCAN+SOC single point with band energies (9 atoms, 3×3×3 k-mesh, with a search for the band edges over many further k-points): 20 s on 16 vCPUs (Intel Xeon).", "Together these used 13 vCPU-minutes."]}}